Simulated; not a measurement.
{"formula": "C17H13CuN3O6", "space_group": "C2", "property": "magnetic ground state among collinear orders", "method": {"name": "r²SCAN+rVV10", "program": "dft", "known_error": "On insulators without a U in our tests, it told rightly whether a magnet has a net moment or is an antiferromagnet in 124 of 135, missed measured ordered moments by 0.4 μB on average, and gave an order to 9 of 22 that really have none. Its competing phases and elements may have used any of our builds. Put on one zero, their energies agreed within 0.13 meV per atom in nine of ten, but about one magnetic run in fifty ended in another state."}, "notes": ["The moments are spins alone, and a site's is that within a sphere whose radius is about 0.4 of its atom's shortest bond.", "A label such as N1 counts that element's sites, in the structure's order.", "r²SCAN binds monovalent Cu in oxides too weakly against divalent Cu and the metal, by about 0.1 eV for each Cu atom in our test against measurement. So it makes Cu₂O unstable against CuO and Cu, though the real one is stable.", "Without a U, the gap in r²SCAN+rVV10 of a compound with moments on an open d shell can be several times too narrow."], "caution": "Some of these results are doubtful; see the notes after them.", "values": {"magnetic_order": "ferromagnetic", "kind_of_order_is_decided_in_this_method": false, "net_moment_μB_per_formula_unit": 1.0, "magnetisation_T": 0.031, "site_moments_μB": {"N1": 0.05, "N2": 0.05, "N3": 0.05, "N4": 0.05, "Cu1": 0.67, "Cu2": 0.68, "O3": 0.05, "O6": 0.05}}, "structure": {"cell": {"a": 9.994, "b": 11.02, "c": 13.991, "beta": 102.05}, "sites": [["N", "2a", 0, 0, 0], ["N", "2a", 0, 0.361, 0], ["N", "2b", 0, 0.2621, 0.5], ["N", "2b", 0, 0.6239, 0.5], ["N", "4c", 0.0776, 0.0389, 0.8192], ["H", "4c", 0.0451, 0.3694, 0.8626], ["H", "4c", 0.0509, 0.5938, 0.8576], ["H", "4c", 0.1222, 0.3933, 0.3227], ["H", "4c", 0.0217, 0.5008, 0.3215], ["H", "4c", 0.1238, 0.7514, 0.7567], ["H", "4c", 0.1223, 0.7766, 0.3269], ["H", "4c", 0.134, 0.2521, 0.6334], ["H", "4c", 0.1511, 0.0286, 0.6343], ["H", "4c", 0.2008, 0.9925, 0.0737], ["H", "4c", 0.2107, 0.6331, 0.5387], ["H", "4c", 0.2085, 0.7652, 0.0796], ["H", "4c", 0.2191, 0.8574, 0.5449], ["H", "4c", 0.2471, 0.927, 0.8483], ["Cu", "2a", 0, 0.1798, 0], ["Cu", "2b", 0, 0.4438, 0.5], ["C", "2a", 0, 0.6134, 0], ["C", "2a", 0, 0.7479, 0], ["C", "2b", 0, 0.0089, 0.5], ["C", "2b", 0, 0.8758, 0.5], ["C", "4c", 0.0254, 0.4229, 0.9233], ["C", "4c", 0.027, 0.5486, 0.9207], ["C", "4c", 0.07, 0.8358, 0.7609], ["C", "4c", 0.0565, 0.0537, 0.2235], ["C", "4c", 0.0661, 0.8503, 0.2856], ["C", "4c", 0.0761, 0.1993, 0.574], ["C", "4c", 0.0825, 0.0741, 0.5752], ["C", "4c", 0.1127, 0.9381, 0.0415], ["C", "4c", 0.1178, 0.686, 0.5229], ["C", "4c", 0.1165, 0.8125, 0.044], ["C", "4c", 0.1219, 0.8112, 0.5261], ["C", "4c", 0.1407, 0.931, 0.8117], ["C", "4c", 0.1173, 0.1755, 0.208], ["C", "4c", 0.1296, 0.961, 0.2781], ["C", "4c", 0.2214, 0.4806, 0.6771], ["O", "4c", 0.1105, 0.4691, 0.356], ["O", "4c", 0.1433, 0.1274, 0.8701], ["O", "4c", 0.1386, 0.1984, 0.1231], ["O", "4c", 0.1494, 0.5339, 0.7265], ["O", "4c", 0.1452, 0.2429, 0.2799], ["O", "4c", 0.1831, 0.4379, 0.5912]], "relaxed_in": "r²SCAN+rVV10", "starting_structure": "a measured one from the Crystallography Open Database"}, "ground_state": {"method": "r²SCAN+rVV10", "program": "dft", "energy_above_hull_meV_per_atom": 274}, "notes_on_the_results": {"notes": ["Its volume ends 6% smaller than in the measured structure from which it began. The calculation leaves out thermal and zero-point expansion.", "The magnetic order is undecided, since the lowest states are too close to rank with confidence. One of them has opposed spins and no net moment, and the values are for another. The spins lie 7.4 Å or more apart and hardly couple, so they would be paramagnetic at all but the lowest temperatures.", "This is the lowest state found from ten collinear starts. With the full k-points, and relaxed only where that promised a gain, the best other state, in which the share of pairs that are opposed is half of Cu1–Cu1 at 7.44 Å and none of Cu1–Cu2 at 7.58 Å, lies within 0.1 meV per Cu of it."]}}